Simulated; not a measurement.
{"formula": "ZrFe4Ir", "space_group": "F-43m", "property": "electric field gradients and quadrupole couplings", "method": {"name": "r²SCAN", "program": "dft", "known_error": "In our tests on 74 crystals, none a known magnet or with a U, 83 quadrupole couplings lay typically 10% from the measured ones, but small ones can be far off, and in four salts with nearly degenerate d orbitals Fe's Mössbauer splittings were mostly 1.6 to 3 times too large."}, "notes": ["The gradients are for atoms at rest. Vzz is the tensor's principal value of largest size.", "Spin–orbit coupling is left out, which can move the gradients at and beside Ir. In our tests it moved some heavy elements' by next to nothing, and Bi's in Bi₂Se₃ by over half.", "The gradients are those of the magnetic state, whose order, uneven filling of the orbitals or slight distortion can give a site a gradient or an asymmetry that the structure's symmetry forbids. Where it makes a site's atoms differ, the largest is given.", "The remaining notes are on the crystal's structure and ground state.", "r²SCAN puts the magnetic metals Cr, Fe and Co too low in energy beside many of their compounds, so one that has been made can seem unstable, most of all where that element is among its competing phases.", "The magnetic orders were compared without spin–orbit coupling, which is strong on Ir, and can change which is lowest.", "r²SCAN can give a metal moments that are too large, or that the real one lacks, and can choose the wrong order."], "values": {"sites": {"Zr": {"Vzz_1e21_V_per_m2": 0.0}, "Fe": {"Vzz_1e21_V_per_m2": -6.18, "asymmetry": 0.0, "Vzz_axis": "along ⟨111⟩"}, "Ir": {"Vzz_1e21_V_per_m2": 0.0}}}, "structure": {"cell": {"a": 6.899}, "sites": [["Zr", "4a", 0, 0, 0], ["Fe", "16e", 0.6245, 0.6245, 0.6245], ["Ir", "4c", 0.25, 0.25, 0.25]], "relaxed_in": "r²SCAN", "starting_structure": "a calculated one from the Alexandria database"}, "ground_state": {"method": "r²SCAN", "program": "dft", "energy_above_hull_meV_per_atom": 93, "magnetic_order": "ferromagnetic"}, "notes_on_the_results": {"notes": ["Among the atoms of Fe, Vzz lies along 4 different directions.", "By Löwdin's projections, Fe's d orbitals hold 6.73 electrons, and dxy + dx²−y² − (dxz + dyz)/2 − dz² is −0.12, with z along the axis of Vzz. These counts move charge from anions to cations, so they compare only between sites with like neighbours, and to about 0.03 electron. A positive imbalance makes Vzz more positive, but uneven p orbitals, which aren't counted, often outweigh it."]}, "run_times": {"this_property": ["r²SCAN single point with electric field gradients (6 atoms, 17×17×17 k-mesh, spin-polarised): 46 s on 16 vCPUs (AMD EPYC).", "r²SCAN single point with electric field gradients (6 atoms, 13×13×13 k-mesh, spin-polarised): 56 s on 4 vCPUs (AMD EPYC).", "r²SCAN single point (6 atoms, 10×10×10 k-mesh, spin-polarised): 40 s on 4 vCPUs (AMD EPYC).", "Together these used 19 vCPU-minutes."]}}